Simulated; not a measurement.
{"formula": "SrZrSi2O7", "space_group": "C2", "property": "band gap", "method": {"name": "HSE06, without phonons or spin–orbit coupling, but for the values that name the coupling", "program": "dft"}, "notes": ["Coordinates of k are in the reciprocal axes of the conventional cell."], "caution": "The crystal's structure or ground state is in some doubt; see the notes after the results.", "structure": {"cell": {"a": 7.035, "b": 8.757, "c": 4.685, "beta": 100.1}, "sites": [["Sr", "2a", 0, 0, 0], ["Zr", "2a", 0, 0.5996, 0], ["Si", "4c", 0.2095, 0.2761, 0.4257], ["O", "2b", 0, 0.2129, 0.5], ["O", "4c", 0.1364, 0.7808, 0.277], ["O", "4c", 0.1757, 0.4363, 0.2463], ["O", "4c", 0.223, 0.644, 0.7803]], "relaxed_in": "r²SCAN", "starting_structure": "a calculated one from the Alexandria database"}, "values": {"band_gap_eV": 6.48, "gap_type": "indirect", "valence_top_at": "Γ", "conduction_bottom_at": "zone-boundary point k = (0, 1, 0)", "least_direct_gap_eV": 6.58, "least_direct_gap_at": "Γ", "band_gap_with_spin_orbit_eV": 6.48}, "ground_state": {"method": "r²SCAN", "program": "dft", "energy_above_hull_meV_per_atom": 30, "band_gap_eV": 5.26, "magnetic_order": "none"}, "notes_on_the_results": {"notes": ["Spin–orbit coupling doesn't change the gap in r²SCAN on this structure, and so is taken not to change HSE06's.", "The remaining notes are on the crystal's structure and ground state.", "Another structure of this formula, a measured one (COD 2009819) in space group P2_1/c, lies 21 meV per atom below the crystal."], "on_the_method": {"known_error": "In our tests on 19 crystals other than halides to which it gave over 6 eV, HSE06 missed the measured gap, mostly an edge of absorption, by 0.65 eV on average, and was usually too narrow."}}, "run_times": {"this_property": ["HSE06 single point with band energies (11 atoms, 36 k-points, bands at 5 k-points): 13 s on 16 vCPUs (AMD EPYC).", "r²SCAN+SOC single point with band energies (11 atoms, 75 k-points, with a search for the band edges over many further k-points): 25 s on 16 vCPUs (AMD EPYC).", "Together these used 10 vCPU-minutes.", "Of these, the runs added for a study of the band edges with spin–orbit coupling (methods run: r²SCAN+SOC) used 6.7 vCPU-minutes.", "A calculation may also rest on runs that weren't added for it."]}}